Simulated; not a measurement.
{"formula": "Mg4Ir2In5", "space_group": "P2/m", "property": "electric field gradients and quadrupole couplings", "method": {"name": "r²SCAN", "program": "dft", "known_error": "These runs use's own PAW data, which differ from the ground state's."}, "notes": ["The gradients are for atoms at rest. Vzz is the tensor's principal value of largest size. A coupling is the size of eQVzz/h, for the isotope's tabulated quadrupole moment Q (Stone, IAEA, INDC(NDS)-0833, 2021). A site's number counts its element's sites in the structure's order.", "Spin–orbit coupling is left out, which can move the gradients at and beside Ir and In. In our tests it moved some heavy elements' by next to nothing, and Bi's in Bi₂Se₃ by over half."], "caution": "Some of these results are doubtful; see the notes after them.", "structure": {"cell": {"a": 7.599, "b": 3.123, "c": 9.639, "beta": 92.2}, "sites": [["Mg", "2m", 0.3054, 0, 0.1427], ["Mg", "2m", 0.3096, 0, 0.5601], ["Ir", "2n", 0.4162, 0.5, 0.3523], ["In", "1b", 0, 0.5, 0], ["In", "2n", 0.052, 0.5, 0.3388], ["In", "2n", 0.345, 0.5, 0.8487]], "relaxed_in": "r²SCAN", "starting_structure": "a calculated one from the Alexandria database"}, "values": {"sites": {"Mg1": {"Vzz_1e21_V_per_m2": 1.91, "asymmetry": 0.15, "isotope": "25Mg", "quadrupole_coupling_size_MHz": 9.19, "highest_NQR_line_MHz": 2.74}, "Mg2": {"Vzz_1e21_V_per_m2": 0.85, "asymmetry": 0.79, "isotope": "25Mg", "quadrupole_coupling_size_MHz": 4.07, "highest_NQR_line_MHz": 1.11}, "Ir": {"Vzz_1e21_V_per_m2": -5.09, "asymmetry": 0.36, "Vzz_axis": "at 36° to its shortest bond (to Mg)", "isotope": "191Ir", "quadrupole_coupling_size_MHz": 100, "highest_NQR_line_MHz": 51.3}, "In1": {"Vzz_1e21_V_per_m2": 6.01, "asymmetry": 0.79, "isotope": "115In", "quadrupole_coupling_size_MHz": 112, "highest_NQR_line_MHz": 17.7}, "In2": {"Vzz_1e21_V_per_m2": -14.2, "asymmetry": 0.13, "isotope": "115In", "quadrupole_coupling_size_MHz": 265, "highest_NQR_line_MHz": 44.1}, "In3": {"Vzz_1e21_V_per_m2": -17.1, "asymmetry": 0.12, "isotope": "115In", "quadrupole_coupling_size_MHz": 319, "highest_NQR_line_MHz": 53.2}}}, "ground_state": {"method": "r²SCAN", "program": "dft", "energy_above_hull_meV_per_atom": 71, "magnetic_order": "none"}, "notes_on_the_results": {"notes": ["At Ir, a coarser mesh of k-points changes the gradient by 8%.", "By Löwdin's projections in the DFT code, Ir's d orbitals hold 8.55 electrons, and dxy + dx²−y² − (dxz + dyz)/2 − dz² is −0.06, with z along the axis of Vzz. These counts move charge from anions to cations, so they compare only between sites with like neighbours, and to about 0.03 electron. A positive imbalance makes Vzz more positive, but uneven p orbitals, which aren't counted, often outweigh it.", "The gradient at Ir is less sure than the known error says.", "At Mg1, Mg2, In1, In2 and In3, a coarser mesh of k-points may change the gradient by up to a quarter, or by 0.04 × 10²¹ V/m² where it is small."]}, "run_times": {"this_property": ["r²SCAN single point with electric field gradients (11 atoms, 840 k-points): 90 s on 4 vCPUs (Intel Xeon).", "r²SCAN single point with electric field gradients on a coarser k-mesh as a check (11 atoms, 400 k-points): 39 s on 4 vCPUs (Intel Xeon).", "r²SCAN single point (11 atoms, 400 k-points): 18 s on 16 vCPUs (AMD EPYC).", "Together these used 13 vCPU-minutes."]}}